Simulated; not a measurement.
{"formula": "Rb3Sc2Cl9", "space_group": "R-3c", "property": "dielectric response", "method": {"name": "r²SCAN perturbation theory for the field, and r²SCAN+rVV10 finite displacements for the vibrations, at 0 K", "program": "dft", "known_error": "In our tests against measurements, in r²SCAN, electronic permittivities under 5, in transition metals' compounds, were typically 10% off (4 crystals), and static ones under 20 were 4% off (85, mostly measured at room temperature)."}, "notes": ["The indices and the reflectance, at normal incidence, hold well below the gap and above the vibrations, and the polarisability is by Clausius and Mossotti's relation. A single permittivity is a mean over directions, and the single index and the reflectance follow from the mean electronic permittivity. The principal indices are listed lowest first, and the birefringence is their spread.", "Tensors have x along a and y in the plane of a and b, and a Born tensor is that of the atom at its site's listed position, with a row for each direction of the field. An element's sites are numbered in the structure's order.", "The listed frequencies are harmonic, at Γ and transverse, with each degenerate set given once. Stability away from Γ wasn't calculated.", "The remaining notes are on the crystal's structure and ground state.", "The gap of a halide in r²SCAN+rVV10 is typically 25 to 35% too narrow, by our tests."], "structure": {"cell": {"a": 12.278, "c": 17.531}, "sites": [["Rb", "18e", 0.3388, 0, 0.25], ["Sc", "12c", 0, 0, 0.1509], ["Cl", "18e", 0.8431, 0, 0.25], ["Cl", "36f", 0.005, 0.1746, 0.4131]], "relaxed_in": "r²SCAN+rVV10", "starting_structure": "a calculated one from the Materials Cloud three-dimensional crystals database, as copied in the data set Massive Atomic Diversity"}, "values": {"static_permittivity": 7.21, "electronic_permittivity": 2.9, "ionic_permittivity": 4.31, "refractive_index": 1.7, "principal_refractive_indices": [1.702, 1.702, 1.704], "birefringence": 0.002, "reflectance_below_the_gap": 0.068, "electronic_polarisability_Å3_per_formula_unit": 35.3, "static_permittivity_tensor": [[7.05, 0, 0], [0, 7.05, 0], [0, 0, 7.54]], "electronic_permittivity_tensor": [[2.9, 0, 0], [0, 2.9, 0], [0, 0, 2.9]], "born_charges_e": [{"site": "Rb", "mean": 1.31, "tensor": [[1.33, 0, 0], [0, 1.35, 0.01], [0, -0.06, 1.26]]}, {"site": "Sc", "mean": 3.17, "tensor": [[3.05, 0, 0], [0, 3.05, 0], [0, 0, 3.4]]}, {"site": "Cl1", "mean": -1.16, "tensor": [[-1.38, 0, 0], [0, -0.66, 0], [0, 0.01, -1.44]]}, {"site": "Cl2", "mean": -1.13, "tensor": [[-0.94, 0.37, 0.23], [0.35, -1.42, -0.42], [0.29, -0.52, -1.04]]}], "infrared_active_frequencies_cm-1": [51, 53, 58, 62, 72, 74, 77, 96, 102, 122, 129, 130, 137, 174, 189, 223, 245, 306, 343, 350], "permittivity_that_each_adds": [0.06, 0.14, 0.05, 0.71, 1.88, 0.15, 0.04, 0.04, 0.0, 0.0, 0.16, 0.0, 0.02, 0.04, 0.0, 0.03, 0.31, 0.19, 0.14, 0.35], "other_optical_frequencies_cm-1": [34, 46, 48, 52, 53, 60, 60, 66, 69, 73, 81, 87, 92, 102, 105, 106, 111, 128, 131, 136, 151, 172, 180, 183, 191, 217, 255, 270, 276, 313, 328, 351, 361, 361], "highest_polar_longitudinal_frequency_cm-1": 392}, "ground_state": {"method": "r²SCAN+rVV10", "program": "dft", "energy_above_hull_meV_per_atom": 0, "magnetic_order": "none"}, "notes_on_the_results": {"notes": ["Of the 4.31 that the ions add to the mean permittivity, 1.88 comes from the vibration at 72 cm⁻¹ (kinetic energy 59% Rb and 34% Cl), 0.71 from that at 62 cm⁻¹ (60% Rb and 33% Cl) and 0.35 from that at 350 cm⁻¹ (55% Sc and 45% Cl). The lowest vibration that adds 0.1 or more is at 53 cm⁻¹ (80% Rb and 16% Cl), and adds 0.14. The polar vibrations' mean frequency, weighted by what each adds and taken over inverse squares, is 79 cm⁻¹.", "The lowest optical vibration's kinetic energy is 98% Cl, and the highest one's 51% Cl and 49% Sc.", "The structure's symmetry forbids piezoelectricity."]}, "run_times": {"this_property": ["r²SCAN+rVV10 finite-difference Γ-point phonons with their ground state (28 atoms, 3×3×3 k-mesh): 4.3 min on 16 vCPUs (Intel Xeon).", "r²SCAN DFPT permittivity and Born charges with their ground state (28 atoms, 3×3×3 k-mesh, further k-points of its own for the field's response): 29 s on 16 vCPUs (AMD EPYC).", "Together these used 76 vCPU-minutes."]}}